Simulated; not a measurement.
{"formula": "Fe2Rh5Ge", "space_group": "Pbam", "property": "plasma frequency and Fermi velocity", "method": {"name": "r²SCAN", "program": "The DFT code and BoltzTraP2 26.3.1", "known_error": "In our tests on 28 metals, its plasma frequencies missed the measured ones by 13% in the median and were mostly too high, most of all in the magnets Fe and FeSn, at 1.7 and 2.6 times the measured."}, "notes": ["BoltzTraP2 interpolated the bands from 1095 irreducible k-points. The sums over the Fermi surface are at 300 K, without spin–orbit coupling. The plasma frequency is Drude's, unscreened. All electrons are taken to have one mean free path λ, which isn't calculated. Correlations that make electrons heavier are left out.", "These are the figures of the magnetic order that is given, and can change much with that order.", "The remaining notes are on the crystal's structure and ground state.", "r²SCAN can give a metal moments that are too large, or that the real one lacks, and can choose the wrong order."], "caution": "The crystal's structure or ground state is in some doubt; see the notes after the results.", "structure": {"cell": {"a": 5.255, "b": 10.152, "c": 4.081}, "sites": [["Fe", "4g", 0.1571, 0.1375, 0], ["Rh", "2b", 0, 0, 0.5], ["Rh", "4g", 0.1735, 0.3904, 0], ["Rh", "4h", 0.1191, 0.735, 0.5], ["Ge", "2d", 0, 0.5, 0.5]], "relaxed_in": "r²SCAN", "starting_structure": "a calculated one from the Alexandria database"}, "values": {"plasma_frequency_eV": 3.05, "rms_fermi_velocity_1e5_m_per_s": 3.52, "resistivity_times_mean_free_path_1e-16_ohm_m2": 20.4, "lowest_plasma_frequency_eV": 2.84, "highest_plasma_frequency_eV": 3.35, "resistivity_times_mean_free_path_along_best_axis_1e-16_ohm_m2": 17.1, "resistivity_times_mean_free_path_along_worst_axis_1e-16_ohm_m2": 24.6, "spin_polarisation_of_current_percent": 43}, "ground_state": {"method": "r²SCAN", "program": "dft", "energy_above_hull_meV_per_atom": 0, "magnetic_order": "ferromagnetic"}, "notes_on_the_results": {"notes": ["The plasma frequency is 3.35 eV along a, 2.95 along c and 2.84 along b, with a root mean square of 3.05.", "The resistivity times λ is 17.1 × 10⁻¹⁶ Ω m² along a, 20.8 along c and 24.6 along b, with a harmonic mean of 20.4.", "The mean plasma frequency is 2.58 eV for the majority spin and 1.63 eV for the minority spin, which add in squares. In these sums the two spins have 0.20 and 0.20 states per eV and atom, with root-mean-square velocities of 4.19 and 2.66 × 10⁵ m/s. With one relaxation time, the current's spin polarisation is 43%, in favour of the majority spin.", "The remaining notes are on the crystal's structure and ground state.", "The ground state leaves out spin–orbit coupling, which is strong on Rh, and can change or remove the moments, and with them the order and any gap."]}, "run_times": {"this_property": ["r²SCAN single point with band energies, 14 runs (16 atoms, 400 k-points, spin-polarised): from 23 s (bands at 75 k-points) to 60 s (bands at 274 k-points) on 16 vCPUs (AMD EPYC), summing to 11 min.", "BoltzTraP2, band interpolation and Boltzmann transport, 4 runs (16 atoms): from 4 s (16 bands, 75 irreducible k-points) to 13 s (20 bands, 1,095 irreducible k-points) on 4 vCPUs (AMD EPYC), summing to 32 s.", "Together these used 3.1 vCPU-hours."]}}